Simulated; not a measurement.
{"material": "amorphous Al₆₀Hf₄₀ oxide", "nominal_atomic_percent": {"Al": 22.22, "Hf": 14.81, "O": 62.96}, "how_its_cells_were_made": "The learned potential PET-MAD-S 1.6 cooled 6 melts of about 99 atoms (starting temperature 3600 to 4400 K) at 80 to 97 K/ps, with its pressure corrected to DFT's, to 45% of their starting temperature, and then to 300 K in a few ps. VASP, in r²SCAN+rVV10 without spin, then relaxed each glass's atoms and volume at 0 K. Springs kept the hot anions from pairing. So fast a quench leaves more disorder than a real glass has, and the composition may really crystallise or unmix.", "cell": "Number 2 of 6. One cell's values scatter about the glass's.", "atoms_in_the_cell": {"Al": 22, "Hf": 15, "O": 63}, "structure": {"method": "A learned potential's quench, last relaxed in r²SCAN+rVV10 by our DFT code.", "cubic_cell_side_angstrom": 10.511, "positions_angstrom": {"Al": [[1.31, 8.3, 6.37], [5.26, 10.06, 10.14], [0.07, 5.23, 10.07], [5.81, 6.7, 9.25], [6.98, 9.72, 3.25], [5.49, 8.28, 6.6], [6.94, 8.04, 0.8], [9.1, 2.38, 9.97], [4.27, 8.57, 2.33], [4.43, 0.31, 4.86], [7.04, 4.1, 8.02], [2.38, 9.13, 0.39], [4.3, 4.23, 0.25], [4.13, 3.07, 6.82], [2.09, 1.87, 0.64], [6.99, 5.11, 1.61], [8.97, 4.67, 5.67], [3.51, 0.03, 7.73], [9.72, 8.06, 10.12], [6.16, 1.79, 8.94], [4.99, 6.05, 3.97], [7.27, 7.05, 4.4]], "Hf": [[9.44, 0.03, 1.15], [0.73, 10.11, 8.68], [7.01, 1.9, 5.39], [1.28, 1.48, 5.94], [1.91, 10.15, 3.3], [8.85, 7.05, 7.43], [6.24, 1.98, 2.09], [1.44, 4.94, 5.74], [8.38, 10.27, 7.45], [3.15, 3.47, 3.32], [2.8, 6.63, 8.51], [10.2, 3.81, 2.39], [1.68, 3.23, 8.6], [2.23, 6.37, 1.96], [9.77, 9.58, 4.57]], "O": [[1.51, 2.83, 2.05], [1.74, 5.38, 3.69], [2.79, 0.91, 4.66], [0.51, 5.41, 1.26], [0.28, 0.83, 4.36], [10.22, 0.57, 7.16], [10.26, 3.61, 9.57], [2.12, 3.18, 5.01], [4.39, 4.55, 4.49], [2.71, 9.87, 9.23], [2.95, 1.8, 7.42], [1.58, 5.18, 9.18], [4.16, 9.39, 0.78], [3.21, 2.92, 10.21], [7.58, 3.01, 9.32], [6.1, 8.62, 2.23], [9.07, 0.62, 9.59], [7.11, 5.87, 8.21], [3.39, 4.73, 1.66], [6.67, 6.37, 0.42], [8.3, 0.28, 5.42], [6.05, 0.4, 4.09], [7.75, 0.33, 2.17], [5.44, 3.27, 8.05], [2.99, 4.41, 7.22], [2.22, 6.74, 6.34], [2.5, 7.29, 10.46], [2.26, 8.42, 2.12], [4.11, 6.88, 2.75], [3.9, 9.6, 3.65], [9.53, 2.09, 1.22], [1.19, 8.79, 4.65], [7.77, 3.62, 6.43], [6.19, 8.56, 9.81], [0.46, 9.21, 0.05], [1.16, 1.47, 9.62], [7.23, 2.78, 3.63], [4.47, 5.55, 9.62], [6.16, 1.07, 0.16], [8.07, 8.53, 3.94], [9.55, 6.47, 9.46], [9.26, 8.81, 8.61], [6.65, 5.9, 3.2], [5.63, 7.32, 5.09], [10.15, 5.54, 6.74], [5.88, 3.8, 1.1], [4.36, 2.05, 2.57], [5.0, 2.0, 5.67], [4.55, 9.78, 6.37], [8.58, 8.58, 0.81], [10.35, 9.66, 2.64], [4.93, 0.47, 8.69], [1.22, 8.02, 8.18], [4.7, 7.42, 7.93], [0.61, 3.17, 6.93], [8.6, 4.56, 1.57], [1.92, 10.06, 6.86], [7.08, 1.19, 7.5], [9.89, 8.38, 6.23], [9.95, 4.12, 4.36], [2.06, 0.29, 1.35], [7.23, 8.52, 6.99], [8.14, 6.21, 5.59]]}}, "density": {"method": "The volume that VASP's r²SCAN+rVV10 gave after the learned potential's quench.", "known_error": "It was 4% from the measured density (root mean square) in 45 oxide glasses and dense films.", "g_per_cm3": 6.12}, "thermal_conductivity": {"method": "Calculated by the harmonic theory of Allen and Feldman, in r²SCAN+rVV10 without spin, by our plane-wave PAW DFT code. That relaxed the cell's atoms again at its volume, to 0.003 eV/Å, and found its force constants by perturbation theory, at 500 eV and Γ. They were interpolated to 4×4×4 wavevectors, with the long-ranged forces of the Born charges. A mode's diffusivity sums its couplings to the others by the heat flux, and we gave that sum's delta function a Gaussian's standard deviation of 1.3 meV, which is four spacings of the lower half of the modes. The modes have Bose–Einstein statistics, and the structure is frozen at every temperature. Anharmonicity, the long free paths of sound waves, any electrons' heat and a film's interfaces are left out.", "known_error": "It usually reads low, and it failed its check on films. For about 55 bulk oxide glasses at room temperature, it gave a median 0.8 of the measured value, and 0.65 to 1.1 for eight in ten. About a quarter of those were measured as diffusivities, which we multiplied by our own heat capacities. For 19 oxide and nitride films the median was 0.8 too, but that range was 0.5 to 1.6, and it predicted the changes between one laboratory's films no better than assuming none. In–Zn and In–Ga–Zn oxides read 0.45 to 0.75, and no oxide of Hf or Zr could be checked. Other temperatures are nearly unchecked, and the cold values can be much lower still, as Si₃N₄'s was at 100 K.", "at_300_k_w_per_m_k": 0.919, "along_x_y_and_z_at_300_k_w_per_m_k": [0.872, 0.939, 0.946], "by_temperature_w_per_m_k": {"100 K": 0.379, "150 K": 0.57, "200 K": 0.722, "250 K": 0.835, "300 K": 0.919, "400 K": 1.03, "500 K": 1.09, "600 K": 1.13}}, "dielectric_response": {"method": "Perturbation theory in r²SCAN+rVV10 by our DFT code, on a shifted 2×2×2 mesh, with the ions' part from the harmonic modes at Γ. One soft mode can dominate that part in a cell.", "known_error": "These weren't themselves checked against measurements. In 356 oxide cells both constants were a median 2% above those of a method in VASP, whose static constant erred by about 25% against measured oxides. That one was 1.6 to 1.8 times too high for five of nine films with much La or Zr, and only 0.4 to 0.6 of the four highest measured constants, those of Nb₂O₅, SrTa₂O₆, LaLuO₃ and a bismuth borate.", "electronic_dielectric_constant": 3.48, "static_dielectric_constant": 12.5, "mean_born_charges_e": {"Al": 2.86, "Hf": 4.7, "O": -2.12}}, "run_times": ["r²SCAN+rVV10 relaxation, perturbation theory with a field and Allen–Feldman sums in our DFT code (100 atoms): 484 s on 16 vCPUs (AMD EPYC)."]}